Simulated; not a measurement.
{"formula": "RbK2H3", "space_group": "P-3m1", "property": "Bader charges", "method": {"name": "r²SCAN, with Bader's analysis of the density", "program": "our DFT code", "known_error": "In our tests on over 100 crystals, our DFT code's and VASP's mean charges of an element differed by 0.01 e in the median, and by about 0.3 e at most, in perchlorates, where our DFT code's match a calculation with all the electrons."}, "notes": ["A Bader charge is not an oxidation state: in a salt it's usually smaller, and in an alloy it also counts how the atoms share the space.", "Our own script averages the atoms' charges, and gives any maximum of the density on a bond between two like atoms of a non-metal or metalloid to those atoms.", "The remaining notes are on the crystal's structure and ground state.", "The gap in r²SCAN is typically 20 to 30% too narrow, by our tests."], "structure": {"cell": {"a": 4.079, "c": 10.022}, "sites": [["Rb", "1a", 0, 0, 0], ["K", "2d", "1/3", "2/3", 0.3387], ["H", "1b", 0, 0, 0.5], ["H", "2d", "1/3", "2/3", 0.822]], "relaxed_in": "r²SCAN", "starting_structure": "a calculated one from the Open Quantum Materials Database"}, "values": {"mean_charges_e": {"Rb": 0.77, "K": 0.79, "H": -0.78}, "mean_basin_volumes_Å3": {"Rb": 31.2, "K": 24.5, "H": 21.4}}, "ground_state": {"method": "r²SCAN", "program": "our DFT code", "energy_above_hull_meV_per_atom": 4, "magnetic_order": "none"}, "run_times": {"this_property": ["Our DFT code, r²SCAN single point with Bader charges (6 atoms, 243 k-points): 7 s on 4 vCPUs (Intel Xeon)."]}}